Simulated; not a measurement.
{"formula": "Rb2Zn3S4", "space_group": "Ibam", "property": "band gap", "method": {"name": "HSE06, without phonons or spin–orbit coupling, but for the values that name the coupling", "program": "dft", "known_error": "In our tests on 150 semiconductors to which it gave 1 to 4 eV, HSE06 missed the measured gap by 0.3 eV on average, and was up to about 1 eV too narrow in ionic ones."}, "structure": {"cell": {"a": 5.747, "b": 11.108, "c": 13.54}, "sites": [["Rb", "8j", 0.2337, 0.379, 0], ["Zn", "4a", 0, 0, 0.25], ["Zn", "8g", 0, 0.2754, 0.25], ["S", "16k", 0.2218, 0.1326, 0.1517]], "relaxed_in": "r²SCAN", "starting_structure": "a calculated one from the Materials Project"}, "values": {"band_gap_eV": 3.83, "gap_type": "direct", "valence_top_at": "Γ", "conduction_bottom_at": "Γ", "least_direct_gap_eV": 3.83, "band_gap_with_spin_orbit_eV": 3.81}, "ground_state": {"method": "r²SCAN", "program": "dft", "energy_above_hull_meV_per_atom": 0, "band_gap_eV": 3.29, "magnetic_order": "none"}, "notes_on_the_results": {"notes": ["The gap with spin–orbit coupling is HSE06's, less the 0.02 eV that the coupling takes from the gap in r²SCAN on this structure."]}, "run_times": {"this_property": ["HSE06 single point with band energies (18 atoms, 24 k-points, bands at 2 k-points): 31 s on 16 vCPUs (AMD EPYC).", "r²SCAN+SOC single point with band energies (18 atoms, 24 k-points, with a search for the band edges over many further k-points): 18 s on 16 vCPUs (AMD EPYC).", "Together these used 13 vCPU-minutes.", "Of these, the runs added for a study of the band edges with spin–orbit coupling (methods run: r²SCAN+SOC) used 4.8 vCPU-minutes.", "A calculation may also rest on runs that weren't added for it."]}}